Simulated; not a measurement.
{"formula": "LaCuOS", "space_group": "P4/nmm", "property": "elastic stiffness", "method": {"name": "r²SCAN, from the stresses under strains of about 1% with the atoms relaxed, at 0 K", "program": "dft", "known_error": "In our tests of r²SCAN on semiconductors and insulators without moments, the bulk modulus was typically 6% from the measured one (167 crystals), and the shear modulus 4%, mostly too high (57)."}, "notes": ["The constants are the independent ones, in Voigt's notation, with x along a and y in the plane of a and b.", "The first three moduli are a polycrystal's, as Hill's means of Reuss's and Voigt's bounds, and they give the sound speeds and the Debye temperature. The hydrostatic bulk modulus is a single crystal's, in the limit of zero pressure. The minimum conductivity is Cahill's estimate of what vibrations alone would carry in the same solid fully disordered, at high temperature, and isn't the crystal's.", "An elastically stable crystal can still have unstable vibrations.", "The remaining notes are on the crystal's structure and ground state.", "r²SCAN puts Cu's and Ag's filled d levels too high, so such a compound's gap is typically 0.6 to 1.1 eV too narrow, and can close."], "values": {"bulk_modulus_GPa": 90.5, "shear_modulus_GPa": 43.1, "young_modulus_GPa": 112, "poisson_ratio": 0.29, "elastically_stable": true, "elastic_constants_GPa": {"C11": 181, "C12": 50.4, "C13": 62.2, "C33": 117, "C44": 37.6, "C66": 45.3}, "density_g_per_cm3": 6.15, "hydrostatic_bulk_modulus_GPa": 89.1, "bulk_modulus_bounds_GPa": [89.1, 91.9], "shear_modulus_bounds_GPa": [41.9, 44.3], "universal_anisotropy_index": 0.31, "bulk_over_shear_modulus": 2.1, "young_moduli_along_x_y_z_GPa": [145, 145, 83.2], "linear_compressibilities_along_x_y_z_per_TPa": [2.84, 2.84, 5.55], "longitudinal_sound_speed_km_per_s": 4.9, "transverse_sound_speed_km_per_s": 2.65, "mean_sound_speed_km_per_s": 2.95, "debye_temperature_K": 343, "minimum_lattice_thermal_conductivity_W_per_m_K": 0.86}, "measured": ["Measured: density 6.14 g/cm³ (measured density)."], "structure": {"origin_choice": 2, "cell": {"a": 3.98, "c": 8.535}, "sites": [["La", "2c", 0.25, 0.25, 0.3515], ["Cu", "2a", 0.75, 0.25, 0], ["O", "2b", 0.75, 0.25, 0.5], ["S", "2c", 0.25, 0.25, 0.8418]], "relaxed_in": "r²SCAN", "starting_structure": "a measured one from the Crystallography Open Database"}, "ground_state": {"method": "r²SCAN", "program": "dft", "energy_above_hull_meV_per_atom": 0, "magnetic_order": "none"}, "run_times": {"this_property": ["r²SCAN relaxation in a fixed cell for the elastic constants, 5 runs (8 atoms, 128 k-points): from 12 s (1 step) to 80 s (6 steps) on 4 vCPUs (AMD EPYC), summing to 3.4 min."]}}